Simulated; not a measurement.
{"formula": "Sr5Sn2Sb6", "space_group": "Pbam", "property": "relaxed structure and formation energy", "method": {"name": "r²SCAN+rVV10", "program": "dft"}, "notes": ["A learned potential took the relaxation's first steps, and DFT finished it. No distortion of lower symmetry was looked for, except any that an order of spins or orbitals brings, so the crystal may be unstable against one.", "The values with spin–orbit coupling rest on a further run, with no atom moved. All the others leave it out.", "The hull is built from a list of measured and predicted phases of these elements, in the same method. Most of those were relaxed by a learned potential and then loosely by DFT, which in a few left the potential's cell as it was.", "A label such as Sr1 counts that element's sites, in the structure's order.", "The formation energy is relative to fcc Sr (ferromagnetic in r²SCAN+rVV10, unlike the real metal; the moments lower that metal by about 8 meV per Sr atom), grey Sn and rhombohedral Sb.", "Our list of phases has no other structure of this formula, so none was compared.", "Its band edges weren't searched for again with spin–orbit coupling, so its gap with that may be too wide. Its two gaps alone don't show whether spin–orbit coupling has inverted the bands."], "caution": "Some of these results are doubtful; see the notes after them.", "structure": {"cell": {"a": 13.239, "b": 14.817, "c": 4.546}, "sites": [["Sr", "2a", 0, 0, 0], ["Sr", "4g", 0.1261, 0.2441, 0], ["Sr", "4g", 0.1335, 0.5657, 0], ["Sn", "4h", 0.2122, 0.8924, 0.5], ["Sb", "4g", 0.1254, 0.7992, 0], ["Sb", "4h", 0.0733, 0.4002, 0.5], ["Sb", "4h", 0.1689, 0.0802, 0.5]], "relaxed_in": "r²SCAN+rVV10", "before_relaxation": {"source": "a guess, made by putting other elements into another crystal's structure, and relaxing or resizing it with learned potentials", "space_group": "Pbam", "cell": {"a": 13.292, "b": 14.916, "c": 4.585}, "sites": [["Sr", "2a", 0, 0, 0], ["Sr", "4g", 0.1261, 0.2442, 0], ["Sr", "4g", 0.1335, 0.5659, 0], ["Sn", "4h", 0.2104, 0.8922, 0.5], ["Sb", "4g", 0.1263, 0.7997, 0], ["Sb", "4h", 0.0755, 0.3998, 0.5], ["Sb", "4h", 0.1683, 0.0797, 0.5]]}}, "values": {"formation_energy_eV_per_atom": -0.931, "energy_above_hull_meV_per_atom": 0, "cohesive_energy_eV_per_atom": 3.5, "band_gap_eV": 0.18, "gap_is_direct": false, "least_direct_gap_eV": 0.26, "density_g_per_cm3": 5.24, "volume_Å3_per_atom": 34.3, "magnetic_order": "none", "formation_energy_with_spin_orbit_eV_per_atom": -0.932, "band_gap_with_spin_orbit_eV": 0.11, "least_direct_gap_with_spin_orbit_eV": 0.11, "dimensions_of_bonding": 3, "is_polar": false, "nearest_neighbours_Å": {"Sn–Sb": 2.84, "Sr–Sb": 3.32}, "neighbours": {"Sr1": "6 Sb (4 at 3.40 and 2 at 3.41 Å), 4 Sn at 3.95 Å and 2 Sr at 3.98 Å", "Sr2": "6 Sb (2 at 3.32, 2 at 3.38 and 2 at 3.39 Å), 2 Sn at 3.82 Å and 1 Sr at 3.98 Å", "Sr3": "7 Sb at 3.44 to 3.59 Å", "Sn": "4 Sb (2 at 2.84 and 2 at 2.90 Å) and 6 Sr (2 at 3.82, 2 at 3.95 and 2 at 3.99 Å)", "Sb1": "2 Sn at 2.90 Å (103° apart) and 4 Sr (2 at 3.39, 1 at 3.41 and 1 at 3.46 Å)", "Sb2": "1 Sn at 2.84 Å, 6 Sr (2 at 3.32, 2 at 3.44 and 2 at 3.59 Å) and 1 Sb at 3.54 Å", "Sb3": "1 Sn at 2.84 Å and 6 Sr (2 at 3.38, 2 at 3.40 and 2 at 3.47 Å)"}, "lowest_mixture_of_other_formulas": [{"formula": "Sr14Sn3Sb12", "space_group": "R3", "share_of_atoms": 0.458, "formation_energy_eV_per_atom": -1.116, "structure_is_by_analogy": true}, {"formula": "Sr2Sb3", "space_group": "P2_1/c", "share_of_atoms": 0.276, "formation_energy_eV_per_atom": -0.97, "structure_is_from": "the Materials Project"}, {"formula": "SrSn2Sb2", "space_group": "R-3m", "share_of_atoms": 0.266, "formation_energy_eV_per_atom": -0.509, "structure_is_by_analogy": true}], "energy_above_that_mixture_meV_per_atom": -17}, "notes_on_the_results": {"notes": ["With a gap as narrow as this crystal's, r²SCAN+rVV10 can put the wrong valley lowest, as it does in Ge.", "The relaxed crystal is itself among the listed phases, one built by analogy with a form of Sr₅Sn₂As₆.", "No moments survive from a start with parallel spins.", "The band gap is indirect, from the zone-boundary point k = (0, 0.5, 0) to Γ. At their nearest, the two edges' k-points lie 0.21 Å⁻¹ apart. The least direct gap lies at Γ. Here k is in the reciprocal axes of the conventional cell.", "In r²SCAN+rVV10, a gap as narrow as this crystal's is often half the real one, or less."], "on_the_method": {"known_error": "On compounds with a large volume per atom in our tests, it missed measured formation enthalpies by 0.06 eV per atom and volumes by 1.7% on average. Its competing phases and elements may have used any of our builds. Put on one zero, their energies agreed within 0.13 meV per atom in nine of ten, but about one magnetic run in fifty ended in another state."}}, "run_times": {"relaxation_and_ground_state": ["The learned potential PET-MAD, first guess at the structure, which DFT may not use (26 atoms): 10 s on 4 vCPUs (Intel Xeon).", "r²SCAN+rVV10 single point, 3 runs (26 atoms): from 10 s (12 k-points, spin-polarised, light settings) to 24 s (60 k-points) on 16 vCPUs (Intel Xeon), summing to 58 s.", "r²SCAN+rVV10 single point, 2 runs (26 atoms, 12 k-points): 19 s and 24 s (light settings) on 4 vCPUs (Intel Xeon).", "r²SCAN+rVV10 relaxation (26 atoms, 24 k-points, 5 steps): 25 s on 16 vCPUs (Intel Xeon).", "r²SCAN+rVV10 single point with band energies, 3 runs (26 atoms, 32 k-points): from 20 s (bands at 4 k-points) to 82 s (bands at 66 k-points) on 16 vCPUs (Intel Xeon), summing to 2.1 min.", "r²SCAN+rVV10+SOC single point with band energies (26 atoms, 12 k-points, bands at 13 k-points): 48 s on 16 vCPUs (Intel Xeon).", "Together these used 72 vCPU-minutes."]}}